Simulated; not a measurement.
{"formula": "BiScO3", "space_group": "C2/c", "property": "dielectric response", "method": {"name": "r²SCAN perturbation theory, at 0 K", "program": "dft", "known_error": "In our tests of r²SCAN on salts of Pb or Bi, without spin–orbit coupling, the static permittivity was typically 17% from the measured one and up to 68% (12 crystals), and no electronic permittivity under 10 was compared with a measurement."}, "notes": ["The indices and the reflectance, at normal incidence, hold well below the gap and above the vibrations, and the polarisability is by Clausius and Mossotti's relation. A single permittivity is a mean over directions, and the single index and the reflectance follow from the mean electronic permittivity. The principal indices are listed lowest first, and the birefringence is their spread.", "Tensors have x along a and y in the plane of a and b, and a Born tensor is that of the atom at its site's listed position, with a row for each direction of the field. An element's sites are numbered in the structure's order.", "The listed frequencies are harmonic, at Γ and transverse, with each degenerate set given once. Stability away from Γ wasn't calculated.", "The remaining notes are on the crystal's structure and ground state.", "With spin–orbit coupling a gap in r²SCAN is usually too narrow, so it needn't be nearer the real one than the gap without."], "structure": {"cell": {"a": 9.889, "b": 5.833, "c": 10.063, "beta": 108.47}, "sites": [["Bi", "8f", 0.1354, 0.1826, 0.6337], ["Sc", "4c", 0.25, 0.25, 0], ["Sc", "4e", 0, 0.2479, 0.25], ["O", "8f", 0.0809, 0.182, 0.082], ["O", "8f", 0.1474, 0.0317, 0.8344], ["O", "8f", 0.1602, 0.4642, 0.3673]], "relaxed_in": "r²SCAN", "starting_structure": "a calculated one from the Materials Project"}, "values": {"static_permittivity": 36.0, "electronic_permittivity": 5.27, "ionic_permittivity": 30.7, "refractive_index": 2.3, "principal_refractive_indices": [2.237, 2.302, 2.344], "birefringence": 0.107, "reflectance_below_the_gap": 0.154, "electronic_polarisability_Å3_per_formula_unit": 9.65, "static_permittivity_tensor": [[54.7, 0, -2.2], [0, 21.5, 0], [-2.2, 0, 31.7]], "electronic_permittivity_tensor": [[5.36, 0, 0.09], [0, 5.01, 0], [0.09, 0, 5.44]], "born_charges_e": [{"site": "Bi", "mean": 4.04, "tensor": [[4.14, 0.46, 0.21], [0.47, 3.64, 0.1], [0.23, 0.16, 4.33]]}, {"site": "Sc1", "mean": 4.14, "tensor": [[3.56, 0.8, -0.46], [0.96, 4.18, -0.19], [0.09, 0.37, 4.7]]}, {"site": "Sc2", "mean": 3.99, "tensor": [[4.49, 0, 0.56], [0, 3.78, 0], [-0.12, 0, 3.71]]}, {"site": "O1", "mean": -2.7, "tensor": [[-2.84, 0.29, 0.08], [-0.08, -2.37, 0.14], [0.12, 0.37, -2.91]]}, {"site": "O2", "mean": -2.7, "tensor": [[-2.15, -0.41, 0.04], [-0.22, -2.5, -0.27], [0.03, -0.11, -3.45]]}, {"site": "O3", "mean": -2.7, "tensor": [[-3.17, -0.01, -0.38], [-0.35, -2.75, -0.45], [-0.37, -0.59, -2.18]]}], "infrared_active_frequencies_cm-1": [56, 64, 76, 77, 121, 159, 209, 213, 222, 235, 247, 274, 285, 285, 310, 325, 331, 332, 353, 364, 369, 406, 423, 424, 441, 464, 507, 526, 544, 639], "permittivity_that_each_adds": [11.8, 0.8, 0.14, 2.98, 1.15, 2.13, 0.19, 0.0, 0.08, 0.39, 1.27, 0.42, 2.21, 0.54, 1.51, 0.08, 0.13, 1.59, 0.98, 0.01, 0.98, 0.01, 0.5, 0.37, 0.09, 0.04, 0.23, 0.05, 0.0, 0.0], "other_optical_frequencies_cm-1": [49, 55, 91, 97, 103, 115, 125, 206, 238, 259, 261, 284, 297, 304, 354, 361, 371, 400, 420, 432, 457, 460, 490, 512, 525, 651, 662], "highest_polar_longitudinal_frequency_cm-1": 643}, "ground_state": {"method": "r²SCAN", "program": "dft", "energy_above_hull_meV_per_atom": 25, "magnetic_order": "none"}, "notes_on_the_results": {"notes": ["Of the 30.7 that the ions add to the mean permittivity, 11.8 comes from the vibration at 56 cm⁻¹ (kinetic energy 51% O and 39% Bi) and 2.98 from that at 77 cm⁻¹ (58% Bi, 28% O and 14% Sc). The polar vibrations' mean frequency, weighted by what each adds and taken over inverse squares, is 80 cm⁻¹.", "The lowest optical vibration's kinetic energy is 76% Bi and 21% O, and the highest one's 100% O.", "The structure's symmetry forbids piezoelectricity.", "The remaining notes are on the crystal's structure and ground state.", "The crystal's relaxation began in space group Cc with 20 atoms in the primitive cell, and ended within 0.03 Å of the higher symmetry of space group C2/c.", "Without spin–orbit coupling, a wide gap in r²SCAN of an oxide of Bi is typically within about 10% of the measured edge of absorption."]}, "run_times": {"this_property": ["r²SCAN DFPT Γ-point phonons, permittivity and Born charges with their ground state (20 atoms, 32 k-points, 144-point k-mesh for the field's response in a reduced basis): 11 min on 16 vCPUs (AMD EPYC)."]}}